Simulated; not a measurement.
{"formula": "Ag2CdSnSeS3", "space_group": "Cm", "property": "point defect", "of": {"defect": "In on Cd's site"}, "method": {"name": "DD-RSH-CAM supercell at one k-point, with the atoms held where r²SCAN+rVV10 left them after a search in PBEsol, and corrected for its size", "program": "VASP 6.6.1, with our DFT code for the band gap and the permittivities, and pydefect 0.10.1 for the correction", "known_error": "Seventeen donors' levels were 0.19 eV from measured ones on average, but the six deeper than 0.1 eV were 0.4 off and the worst 1.7."}, "notes": ["Those differ slightly, which adds to the error of any difference between the runs, and can by itself fail a check.", "Charges from +1 to −1 were calculated, in a supercell of 48 atoms whose images lie 10.9 Å apart. There, at one mean-value k-point, away from Γ, VASP relaxed nine defect structures with PBEsol, and then, with r²SCAN+rVV10, the best at each charge that the defect held. A relaxation stops, often at its first step in the second functional, once it is predicted to gain under 4 meV more in the first or 8 meV in the second, and that gain is counted. One that runs out of steps may have up to 50 meV left. The size correction (after Kumagai and Oba) uses a static permittivity of 9.0 to 10.1 by axis, from our DFT code's perturbation theory with r²SCAN. That functional gives this crystal a direct gap of only 0.52 eV, so the permittivity is a rough one, from a coarse k-mesh that avoids the points of high symmetry.", "VASP then ran DD-RSH-CAM on three of the defect's structures and on the perfect cell, with the atoms held. Those are the states that were stable in r²SCAN or might become so, and the hybrid hasn't tested any other charge. The valence-band top is the perfect cell's highest level, moved by r²SCAN's step from its k-point to the true top, and the gap of 1.5 eV is DD-RSH-CAM's by our DFT code. These values leave out spin–orbit coupling, which hardly changes the ground state's gap. DD-RSH-CAM's share of exact exchange falls from 100% at short range to 14% at long range, which is the inverse of the crystal's electronic permittivity, and is half way between at 0.4 Å.", "Only the nearest neighbours are listed, so longer bonds may be left out.", "A shallow level's depth isn't the hybrid's own, since the model takes its mass and permittivity from the study in r²SCAN.", "The remaining notes are on the crystal's structure and ground state.", "r²SCAN+rVV10 puts Cu's and Ag's filled d levels too high, so such a compound's gap is typically 0.6 to 1.1 eV too narrow, and can close."], "values": {"host_band_gap_eV": 1.49, "stable_charges": [1, 0], "transition_levels": [{"charges": "+1/0", "above_valence_band_eV": 1.47, "below_conduction_band_eV": 0.02, "kind": "shallow donor"}]}, "structure": {"cell": {"a": 8.214, "b": 8.092, "c": 7.252, "beta": 124.16}, "sites": [["Ag", "4b", 0, 0.2295, 0], ["Cd", "2a", 0.4849, 0, 0.481], ["Sn", "2a", 0.9853, 0, 0.4856], ["Se", "2a", 0.3576, 0, 0.7452], ["S", "2a", 0.8603, 0, 0.7182], ["S", "4b", 0.3681, 0.261, 0.2417]], "relaxed_in": "r²SCAN+rVV10", "starting_structure": "a calculated one from the Open Quantum Materials Database"}, "ground_state": {"method": "r²SCAN+rVV10", "program": "our DFT code", "energy_above_hull_meV_per_atom": 23, "magnetic_order": "none"}, "notes_on_the_results": {"notes": ["As the Fermi level rises through the gap, the defect's charge goes from +1 to 0. (+1/0) is shallow: no deeper state of its electron was found, and a hydrogen-like model with a calculated band mass of 0.13 free-electron masses binds it by roughly 0.019 eV. No negative state was found to be stable in the gap.", "Counting from the valence-band top, the study from r²SCAN+rVV10's energies, in HSE06's gap of 1.1 eV, has (+1/0) shallow, about 0.019 eV from the conduction-band bottom by a hydrogen-like model.", "At a charge of +1, it has 3 S at 2.50 Å and 1 Se at 2.59 Å, where Cd had 3 S at 2.55 Å and 1 Se at 2.65 Å.", "At a charge of −1 the extra electrons spread widely from each of the search's usual starting structures that settled in PBEsol, whose conduction band lies too low. So four distorted starting structures were relaxed again at a k-point where that band lies 0.24 eV higher. The lowest structure that kept those electrons localised was relaxed in r²SCAN+rVV10 at the usual k-point, and kept them there too."]}, "run_times": {"this_property": ["Our DFT code, r²SCAN DFPT permittivity and Born charges with their ground state (8 atoms, 180 k-points, further k-points of its own for the field's response): 99 s on 16 vCPUs (AMD EPYC).", "Our DFT code, RPA@r²SCAN dielectric matrix at one q-point with its ground state (8 atoms, 4 k-points, 832 empty bands, 150 eV screening cutoff): 18 s on 16 vCPUs (AMD EPYC).", "Our DFT code, DD-RSH-CAM single point (8 atoms, 75 k-points): 53 s on 16 vCPUs (AMD EPYC).", "Our DFT code, DD-RSH-CAM's screened stand-in single point with band energies (8 atoms, 75 k-points, bands at 1 k-point): 1.8 min on 16 vCPUs (AMD EPYC).", "Our DFT code, r²SCAN single point, 2 runs (8 atoms): 11 s (60 k-points) and 22 s (180 k-points) on 4 vCPUs (AMD EPYC).", "Our DFT code, r²SCAN single point with band energies (8 atoms, 128 k-points, bands at 172 k-points): 14 s on 16 vCPUs (AMD EPYC).", "Our DFT code, r²SCAN single point with band energies, 2 runs (8 atoms): 13 s (100 k-points, bands at 4 k-points) and 18 s (128 k-points, bands at 5 k-points) on 4 vCPUs (AMD EPYC).", "Our DFT code, HSE06 single point with band energies (8 atoms, 75 k-points, bands at 1 k-point): 82 s on 16 vCPUs (AMD EPYC).", "Our DFT code, r²SCAN DFPT permittivity and Born charges with their ground state (8 atoms, 45 k-points): 95 s on 16 vCPUs (AMD EPYC).", "Our DFT code, r²SCAN DFPT Γ-point phonons with their ground state (8 atoms, 45 k-points): 7.3 min on 16 vCPUs (AMD EPYC).", "pydefect, finite-size charge corrections, 14 runs: 2 to 3 s each on 4 vCPUs, summing to 30 s.", "Its runs, timed or not, include those on the perfect crystal, and the semilocal search for the defect's structures."]}}